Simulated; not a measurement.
{"formula": "LaWN3", "space_group": "P4mm", "property": "plasma frequency and Fermi velocity", "method": {"name": "r²SCAN", "program": "The DFT code and BoltzTraP2 26.3.1", "known_error": "In our tests on 28 metals, its plasma frequencies missed the measured ones by 13% in the median and were mostly too high, most of all in the magnets Fe and FeSn, at 1.7 and 2.6 times the measured."}, "notes": ["BoltzTraP2 interpolated the bands from 675 irreducible k-points. The sums over the Fermi surface are at 300 K, without spin–orbit coupling. The plasma frequency is Drude's, unscreened. All electrons are taken to have one mean free path λ, which isn't calculated. Correlations that make electrons heavier are left out."], "caution": "Some of these results are doubtful; see the notes after them.", "values": {"plasma_frequency_eV": 1.26, "rms_fermi_velocity_1e5_m_per_s": 3.42, "resistivity_times_mean_free_path_1e-16_ohm_m2": 147, "lowest_plasma_frequency_eV": 0.13, "highest_plasma_frequency_eV": 1.54, "resistivity_times_mean_free_path_along_best_axis_1e-16_ohm_m2": 98.3, "resistivity_times_mean_free_path_along_worst_axis_1e-16_ohm_m2": null}, "structure": {"cell": {"a": 3.908, "c": 4.402}, "sites": [["La", "1a", 0, 0, 0], ["W", "1b", 0.5, 0.5, 0.4649], ["N", "1b", 0.5, 0.5, 0.8723], ["N", "2c", 0.5, 0, 0.3683]], "relaxed_in": "r²SCAN", "starting_structure": "a calculated one from the Materials Project"}, "ground_state": {"method": "r²SCAN", "program": "dft", "energy_above_hull_meV_per_atom": 18, "magnetic_order": "none"}, "notes_on_the_results": {"notes": ["The plasma frequency is 1.54 eV in the ab plane and 0.13 along c, with a root mean square of 1.26. On their own k-mesh, these sums have 0.070 states per eV and atom at the Fermi level.", "The resistivity times λ is 98.3 × 10⁻¹⁶ Ω m² in the ab plane and 19000 along c, with a harmonic mean of 147. A product of over 999 isn't given as a value, since it is only rough, and the k-mesh's noise can make it far too low.", "A plasma frequency under 0.2 eV may be mostly the k-mesh's noise.", "In this method it has few carriers, whose number rests on a slight overlap of the bands, so these figures are only rough.", "The remaining notes are on the crystal's structure and ground state.", "The crystal lies 18 meV per atom above another structure of this formula, one from the Materials Project in space group R3c.", "The ground state's bands, in r²SCAN, touch or overlap only slightly, and that functional can close a real gap."]}, "run_times": {"this_property": ["r²SCAN single point with band energies, 4 runs (5 atoms, 588 k-points): from 21 s (bands at 112 k-points) to 32 s (bands at 320 k-points) on 4 vCPUs (Intel Xeon), summing to 1.7 min.", "r²SCAN single point with band energies (5 atoms, 588 k-points, bands at 675 k-points): 6 s on 16 vCPUs (Intel Xeon).", "BoltzTraP2, band interpolation and Boltzmann transport, 3 runs (5 atoms, 3 bands): from 6 s (112 irreducible k-points) to 6 s (675 irreducible k-points) on 4 vCPUs (Intel Xeon), summing to 18 s.", "Together these used 9.5 vCPU-minutes."]}}